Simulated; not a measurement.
{"formula": "Y3WAl3Ge2", "space_group": "P-62m", "property": "plasma frequency and Fermi velocity", "method": {"name": "r²SCAN", "program": "The DFT code and BoltzTraP2 26.3.1", "known_error": "In our tests on 28 metals, its plasma frequencies missed the measured ones by 13% in the median and were mostly too high, most of all in the magnets Fe and FeSn, at 1.7 and 2.6 times the measured."}, "notes": ["BoltzTraP2 interpolated the bands from 693 irreducible k-points. The sums over the Fermi surface are at 300 K, without spin–orbit coupling, averaged over magnetic domains. The plasma frequency is Drude's, unscreened. All electrons are taken to have one mean free path λ, which isn't calculated. Correlations that make electrons heavier are left out.", "These are the figures of the magnetic order that is given, and can change much with that order.", "The remaining notes are on the crystal's structure and ground state.", "The magnetic orders were compared without spin–orbit coupling, which is strong on W, and can change which is lowest.", "r²SCAN can give a metal moments that are too large, or that the real one lacks, and can choose the wrong order."], "caution": "The crystal's structure or ground state is in some doubt; see the notes after the results.", "values": {"plasma_frequency_eV": 1.88, "rms_fermi_velocity_1e5_m_per_s": 2.87, "resistivity_times_mean_free_path_1e-16_ohm_m2": 41.6, "lowest_plasma_frequency_eV": 1.51, "highest_plasma_frequency_eV": 2.47, "resistivity_times_mean_free_path_along_best_axis_1e-16_ohm_m2": 23.6, "resistivity_times_mean_free_path_along_worst_axis_1e-16_ohm_m2": 66.9}, "structure": {"cell": {"a": 7.003, "c": 4.319}, "sites": [["Y", "3f", 0.4279, 0, 0], ["W", "1a", 0, 0, 0], ["Al", "3g", 0.7666, 0, 0.5], ["Ge", "2d", "1/3", "2/3", 0.5]], "relaxed_in": "r²SCAN", "starting_structure": "a calculated one from the Alexandria database"}, "ground_state": {"method": "r²SCAN", "program": "dft", "energy_above_hull_meV_per_atom": 87, "magnetic_order": "antiferromagnetic", "kind_of_order_is_decided_in_this_method": false}, "notes_on_the_results": {"notes": ["The plasma frequency is 1.51 eV in the ab plane and 2.47 along c, with a root mean square of 1.88. On their own k-mesh, these sums have 0.34 states per eV and atom at the Fermi level.", "The resistivity times λ is 66.9 × 10⁻¹⁶ Ω m² in the ab plane and 23.6 along c, with a harmonic mean of 41.6.", "The remaining notes are on the crystal's structure and ground state.", "The magnetic order is undecided, since the lowest states are too close to rank with confidence."]}, "run_times": {"this_property": ["r²SCAN single point with band energies, 7 runs (18 atoms, 288 k-points, spin-polarised): from 53 s (bands at 48 k-points) to 2.0 min (bands at 320 k-points) on 16 vCPUs (AMD EPYC), summing to 10 min.", "BoltzTraP2, band interpolation and Boltzmann transport, 4 runs (18 atoms, 14 bands): from 4 s (48 irreducible k-points) to 5 s (693 irreducible k-points) on 4 vCPUs (AMD EPYC), summing to 18 s.", "Together these used 2.7 vCPU-hours."]}}